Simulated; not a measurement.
{"formula": "CrFe12Ge3", "space_group": "Pm-3m", "property": "plasma frequency and Fermi velocity", "method": {"name": "r²SCAN", "program": "The DFT code and BoltzTraP2 26.3.1", "known_error": "In our tests on 28 metals, its plasma frequencies missed the measured ones by 13% in the median and were mostly too high, most of all in the magnets Fe and FeSn, at 1.7 and 2.6 times the measured."}, "notes": ["BoltzTraP2 interpolated the bands from 280 irreducible k-points. The sums over the Fermi surface are at 300 K, without spin–orbit coupling. The plasma frequency is Drude's, unscreened. All electrons are taken to have one mean free path λ, which isn't calculated. Correlations that make electrons heavier are left out.", "These are the figures of the magnetic order that is given, and can change much with that order.", "The remaining notes are on the crystal's structure and ground state.", "r²SCAN puts the magnetic metals Cr, Fe and Co too low in energy beside many of their compounds, so one that has been made can seem unstable, most of all where that element is among its competing phases.", "r²SCAN can give a metal moments that are too large, or that the real one lacks, and can choose the wrong order."], "values": {"plasma_frequency_eV": 4.19, "rms_fermi_velocity_1e5_m_per_s": 3.14, "resistivity_times_mean_free_path_1e-16_ohm_m2": 10.7, "spin_polarisation_of_current_percent": 52}, "structure": {"cell": {"a": 5.755}, "sites": [["Cr", "1a", 0, 0, 0], ["Fe", "1b", 0.5, 0.5, 0.5], ["Fe", "3d", 0.5, 0, 0], ["Fe", "8g", 0.2478, 0.2478, 0.2478], ["Ge", "3c", 0, 0.5, 0.5]], "relaxed_in": "r²SCAN", "starting_structure": "a calculated one, made by putting other elements into a structure from the Materials Project or the Crystallography Open Database and relaxing it with the learned potential PET-OMat"}, "ground_state": {"method": "r²SCAN", "program": "dft", "energy_above_hull_meV_per_atom": 91, "magnetic_order": "ferrimagnetic"}, "notes_on_the_results": {"notes": ["The mean plasma frequency is 3.66 eV for the majority spin and 2.04 eV for the minority spin, which add in squares. In these sums the two spins have 0.24 and 0.57 states per eV and atom, with root-mean-square velocities of 5.08 and 1.82 × 10⁵ m/s. With one relaxation time, the current's spin polarisation is 52%, in favour of the majority spin."]}, "run_times": {"this_property": ["r²SCAN single point with band energies, 10 runs (16 atoms, 1,024 k-points, spin-polarised): from 21 s (bands at 28 k-points) to 49 s (bands at 160 k-points) on 16 vCPUs (AMD EPYC), summing to 6.1 min.", "BoltzTraP2, band interpolation and Boltzmann transport, 4 runs (16 atoms): from 9 s (20 bands, 28 irreducible k-points) to 11 s (20 bands, 280 irreducible k-points) on 4 vCPUs (Intel Xeon), summing to 38 s.", "Together these used 1.7 vCPU-hours."]}}